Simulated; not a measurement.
{"formula": "Zn3BeS4", "space_group": "R3m", "property": "piezoelectric response", "method": {"name": "r²SCAN, from the Berry phases and stresses of strained cells, the Born charges and the vibrations at Γ, at 0 K", "program": "dft", "known_error": "In our tests of r²SCAN on three crystals like wurtzite, d₃₃ was 2 to 20% from the measured one, and a soft crystal's coefficients, or those whose electrons' and atoms' parts largely cancel, can be much further off."}, "notes": ["The coefficients are the independent ones of one domain, in Voigt's notation, with x along a and y in the plane of a and b. e is for a held strain, and d for a free crystal. Both change sign in the inverted crystal.", "The remaining notes are on the crystal's structure and ground state.", "The gap in r²SCAN is typically 20 to 30% too narrow, by our tests."], "caution": "Some of these results are doubtful; see the notes after them.", "structure": {"cell": {"a": 3.722, "c": 36.596}, "sites": [["Zn", "3a", 0, 0, 0], ["Zn", "3a", 0, 0, 0.247], ["Zn", "3a", 0, 0, 0.494], ["Be", "3a", 0, 0, 0.7466], ["S", "3a", 0, 0, 0.1837], ["S", "3a", 0, 0, 0.4303], ["S", "3a", 0, 0, 0.6895], ["S", "3a", 0, 0, 0.9367]], "relaxed_in": "r²SCAN", "starting_structure": "a calculated one from the Materials Project"}, "values": {"largest_longitudinal_e_C_per_m2": 0.1, "largest_longitudinal_d_pC_per_N": 0.9, "largest_shear_d_pC_per_N": 1.5, "size_of_hydrostatic_d_pC_per_N": 0.1, "largest_longitudinal_g_mV_m_per_N": 12.4, "largest_thickness_coupling_k2_percent": 0.1, "largest_shear_thickness_coupling_k2_percent": 0.1, "largest_clamped_film_e31f_C_per_m2": 0.09, "largest_harvesting_figure_GPa": 0.11, "e_C_per_m2": {"e15": 0.02, "e22": 0.03, "e31": 0.06, "e33": -0.1}, "d_pC_per_N": {"d15": 0.9, "d22": 0.5, "d31": 0.5, "d33": -0.9}, "elastic_constants_GPa": {"C11": 140, "C12": 55.1, "C13": 46.8, "C33": 165, "C44": 35.1, "C14": 12.8}}, "ground_state": {"method": "r²SCAN", "program": "dft", "energy_above_hull_meV_per_atom": 37, "magnetic_order": "none"}, "notes_on_the_results": {"notes": ["The longitudinal e is largest in size along c, at −0.10 C/m². Of that, +0.74 comes from the electrons with the atoms held, and −0.84 from the atoms' shifts.", "A plate's most nearly longitudinal thickness vibration has a coupling k² of up to 0.1%, with the plate's normal along c. Along it, the static permittivity with the cell held is 8.1, and the stiffness against stretching is 165 GPa. A shear thickness vibration's k² is up to 0.1%, with the normal along (x, y, z) = (0.00, 0.59, 0.81). Its motion is along (x, y, z) = (0.00, 0.91, −0.41), with an e of 0.07 C/m² in size and a stiffness at zero field of 43.6 GPa. The static permittivity along that normal is 8.2.", "In a film that its substrate holds in the plane, the transverse coefficient e₃₁,f, which is the charge on its faces for a stretch in the plane, is up to 0.09 C/m² in size, with the film's normal along (x, y, z) = (0.00, −0.19, 0.98). With that normal, e₃₁,f is +0.09 C/m² for a stretch along (x, y, z) = (1.00, 0.00, 0.00), against +0.06 for one across that. Of the +0.09, −0.49 comes from the electrons with the atoms held, and +0.58 from the atoms' shifts, to which the vibration at 318 cm⁻¹ (75% S and 22% Zn, by kinetic energy) gives +0.32. The harvesting figure e₃₁,f²/ε is up to 0.11 GPa, with the normal along (x, y, z) = (0.00, −0.18, 0.98), where the film's relative permittivity is 8.1.", "In size, the largest longitudinal d is 0.9 pC/N, along c. The largest voltage coefficient g of a plate with electrodes on its faces, which is d over the free crystal's permittivity, both along its normal, is 12.4 mV m/N, along c. The largest shear coefficient of any cut is 1.5 pC/N in size, with the field along (x, y, z) = (0.00, 0.57, 0.82), and the shear in a plane that contains the field. The hydrostatic coefficient, which is the polarisation that an equal pressure on all sides gives, is 0.1 pC/N in size. For a field along the polar axis, in whichever sense gives the larger result, the least of the three principal strain coefficients is −0.5 pC/N. That is no further from zero than its error of 0.8 pC/N, so its sign isn't settled.", "The electrons' and the atoms' parts largely cancel, so e and the figures that follow from it are rough."]}, "run_times": {"this_property": ["r²SCAN DFPT Γ-point phonons, permittivity and Born charges with their ground state (8 atoms, 100 k-points, further k-points of its own for the field's response): 33 s on 16 vCPUs (Intel Xeon).", "r²SCAN single point with Berry-phase polarisation, 5 runs (8 atoms, 7×7×7 k-mesh): 9 to 14 s each on 4 vCPUs (AMD EPYC), summing to 60 s.", "Together these used 13 vCPU-minutes."]}}